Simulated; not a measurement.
{"formula": "BiAlTeO6", "space_group": "P-31c", "property": "effective masses", "method": {"name": "r²SCAN without spin–orbit coupling or phonons, as the bare bands' conductivity masses, averaged over each edge's carriers at 300 K", "program": "The DFT code and BoltzTraP2 26.3.1", "known_error": "Without spin–orbit coupling, masses in compounds of Tl, Pb, Bi, Po or At can be far off, and in our tests on two lead chalcogenides were about four times the measured ones or more."}, "notes": ["A carrier's mass is the harmonic mean over directions.", "The distance to the next band is the least at one k-point, among the states within 0.1 eV of the edge.", "Spin–orbit coupling on its heavy atoms can change the masses markedly.", "Coordinates of k are in the reciprocal axes of the conventional cell.", "The remaining notes are on the crystal's structure and ground state.", "With spin–orbit coupling a gap in r²SCAN is usually too narrow, so it needn't be nearer the real one than the gap without."], "values": {"electron_mass_mₑ": 0.52, "electron_masses_by_direction_mₑ": {"in the ab plane": 0.45, "along c": 0.71}, "electron_density_of_states_mass_mₑ": 0.51, "effective_density_of_conduction_states_at_300_K_per_cm3": 9.1e+18, "conduction_bottom_at": "Γ", "distance_to_the_next_conduction_band_eV": 0.88, "hole_mass_mₑ": 0.68, "hole_masses_by_direction_mₑ": {"in the ab plane": 0.86, "along c": 0.47}, "hole_density_of_states_mass_mₑ": 1.1, "effective_density_of_valence_states_at_300_K_per_cm3": 2.8e+19, "valence_top_at": "near k = (0.34, 0.33, 0.33)", "distance_to_the_next_valence_band_eV": 1.1}, "structure": {"cell": {"a": 5.078, "c": 10.037}, "sites": [["Bi", "2b", 0, 0, 0], ["Al", "2c", "1/3", "2/3", 0.25], ["Te", "2d", "2/3", "1/3", 0.25], ["O", "12i", 0.0024, 0.3749, 0.1447]], "relaxed_in": "r²SCAN", "starting_structure": "a calculated one from the Alexandria database"}, "ground_state": {"method": "r²SCAN", "program": "dft", "energy_above_hull_meV_per_atom": 0, "magnetic_order": "none"}, "notes_on_the_results": {"notes": ["The remaining notes are on the crystal's structure and ground state.", "Without spin–orbit coupling, a wide gap in r²SCAN of an oxide of Bi is typically within about 10% of the measured edge of absorption."]}, "run_times": {"this_property": ["r²SCAN single point with band energies, 2 runs (18 atoms, 48 k-points): 8 s (bands at 1 k-point) and 15 s (bands at 35 k-points) on 4 vCPUs (AMD EPYC).", "r²SCAN single point with band energies, 4 runs (18 atoms, 48 k-points): from 12 s to 19 s (both of those: bands at 320 k-points) on 16 vCPUs (AMD EPYC), summing to 59 s.", "BoltzTraP2, band interpolation and Boltzmann transport (18 atoms, 3 bands, 416 irreducible k-points): 3 s on 4 vCPUs (AMD EPYC).", "Together these used 17 vCPU-minutes."]}}